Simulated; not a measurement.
{"material": "amorphous Ba₀.₉Ti₀.₁O₁.₁ on GaN", "family": "amorphous insulators on GaN and silicon carbide", "design": {"channel": "GaN", "host": "Ba", "guest": "Ti", "share": 0.1, "nitrogen": 0}, "what": "one periodic stack of amorphous Ba₀.₉Ti₀.₁O₁.₁ and GaN(0001), with two interfaces", "formula": "Ba41Ga120Ti5H18N120O60", "method": "Quenched from the melt with the learned potential PET-MAD, and partly relaxed in r²SCAN with the channel's inner planes held. The barriers use this stack's line-up, HSE06 edges for the channel, and dielectric-dependent PBE0 edges for the vibrating glass. The channel is two mirrored halves, whose backs are capped with hydrogen and face each other across a gap.", "check_against_measurements": {"summary": "Barriers for holes were compared with 18 photoemission values from three groups, mostly of simple oxides on GaN. A change of insulator within one group's values was 0.63 eV off, against 1.03 eV for predicting no change, but among the metal oxides alone it was hardly better than predicting no change. Barriers for electrons failed the same check (1.6 eV off, no better than no change), and oxynitrides, the interface's own dipole and the other properties are unchecked.", "properties": {"barrier for holes": {"bar": "missed, with an error in a change of 0.63 eV, where 0.5 was allowed and predicting no change gives 1.03", "least_change_taken_as_resolved": "0.65 eV"}}, "failed": {"barrier for electrons": "an error in a change of 1.63 eV, against a bar of 0.50 and 1.60 for predicting no change"}}, "known_limit": "Against 12 measured cases on GaN and SiC, ten of this method's conduction edges were within about 0.8 eV, as often high as low. MgO's was about 3 eV too low, and that of an oxide of Al and Ti 1.5 eV too high. So a change in the barrier for electrons between insulators was no better than predicting none.", "caveats": ["By our own rule, a cell is partly crystallised if its cations' strongest Bragg peak is over half a perfect crystal's. Glassy ones have 0.15 to 0.4 of it, and some lie between.", "The hybrid's gaps of these glasses can miss those of real films by about 2 eV either way. Silica's is 9.9 eV against a measured 8.9 (Afanas'ev and Stesmans, 2000), and MgO's barriers on GaN are 2.3 eV for holes and 0.1 for electrons, against a measured 1.2 and 2.8 (Supardan and colleagues, 2019)."], "quench_ps": 13.8, "partly_crystallised": false, "strongest_bragg_peak_of_the_cations": 0.367, "barriers_ev": {"electrons": 0.901, "holes": 0.11}, "r2scan_gap_at_one_k_point_ev": 1.533, "largest_force_left_ev_angstrom": 0.051, "structure_from_learned_potential": {"lattice_angstrom": [[9.567, 5.524, 0.0], [-9.567, 5.524, 0.0], [0.0, 0.0, 53.357]], "sites_fractional": [["Ga", 0.9981, 0.4931, 0.5294], ["Ga", 0.1668, 0.8262, 0.526], ["Ga", 0.0062, 0.9976, 0.5266], ["Ga", 0.1711, 0.3344, 0.5285], ["Ga", 0.3486, 0.6744, 0.5278], ["Ga", 0.3487, 0.1636, 0.5229], ["Ga", 0.5027, 0.4961, 0.5264], ["Ga", 0.6688, 0.8398, 0.5188], ["Ga", 0.505, 0.0214, 0.5235], ["Ga", 0.6478, 0.3186, 0.5218], ["Ga", 0.8309, 0.6629, 0.5263], ["Ga", 0.8291, 0.1663, 0.5277], ["N", 0.1697, 0.6601, 0.5158], ["N", 0.3266, 0.989, 0.512], ["N", 0.1747, 0.1652, 0.5157], ["N", 0.3383, 0.5026, 0.515], ["N", 0.5049, 0.8479, 0.5136], ["N", 0.496, 0.3361, 0.5102], ["N", 0.6674, 0.6701, 0.5141], ["N", 0.8415, 0.0038, 0.5144], ["N", 0.6748, 0.1701, 0.5108], ["N", 0.8261, 0.4923, 0.5156], ["N", 0.9995, 0.8281, 0.514], ["N", 0.0008, 0.3289, 0.5154], ["Ga", 0.1668, 0.665, 0.4783], ["Ga", 0.3316, 0.9979, 0.4759], ["Ga", 0.1678, 0.1675, 0.4779], ["Ga", 0.3335, 0.4998, 0.4781], ["Ga", 0.4979, 0.8343, 0.4764], ["Ga", 0.4994, 0.3341, 0.475], ["Ga", 0.6666, 0.6648, 0.4766], ["Ga", 0.8368, 0.0033, 0.4768], ["Ga", 0.6684, 0.1667, 0.4755], ["Ga", 0.8338, 0.4991, 0.4779], ["Ga", 0.0004, 0.833, 0.4774], ["Ga", 0.0004, 0.3332, 0.4785], ["N", 0.0, 0.5, 0.4652], ["N", 0.1667, 0.8333, 0.4652], ["N", 0.0, 0.0, 0.4652], ["N", 0.1667, 0.3333, 0.4652], ["N", 0.3333, 0.6667, 0.4652], ["N", 0.3333, 0.1667, 0.4652], ["N", 0.5, 0.5, 0.4652], ["N", 0.6667, 0.8333, 0.4652], ["N", 0.5, 0.0, 0.4652], ["N", 0.6667, 0.3333, 0.4652], ["N", 0.8333, 0.6667, 0.4652], ["N", 0.8333, 0.1667, 0.4652], ["Ga", 0.0, 0.5, 0.4285], ["Ga", 0.1667, 0.8333, 0.4285], ["Ga", 0.0, 0.0, 0.4285], ["Ga", 0.1667, 0.3333, 0.4285], ["Ga", 0.3333, 0.6667, 0.4285], ["Ga", 0.3333, 0.1667, 0.4285], ["Ga", 0.5, 0.5, 0.4285], ["Ga", 0.6667, 0.8333, 0.4285], ["Ga", 0.5, 0.0, 0.4285], ["Ga", 0.6667, 0.3333, 0.4285], ["Ga", 0.8333, 0.6667, 0.4285], ["Ga", 0.8333, 0.1667, 0.4285], ["N", 0.1667, 0.6667, 0.4165], ["N", 0.3333, 1.0, 0.4165], ["N", 0.1667, 0.1667, 0.4165], ["N", 0.3333, 0.5, 0.4165], ["N", 0.5, 0.8333, 0.4165], ["N", 0.5, 0.3333, 0.4165], ["N", 0.6667, 0.6667, 0.4165], ["N", 0.8333, 1.0, 0.4165], ["N", 0.6667, 0.1667, 0.4165], ["N", 0.8333, 0.5, 0.4165], ["N", 0.0, 0.8333, 0.4165], ["N", 1.0, 0.3333, 0.4165], ["Ga", 0.1667, 0.6667, 0.3798], ["Ga", 0.3333, 1.0, 0.3798], ["Ga", 0.1667, 0.1667, 0.3798], ["Ga", 0.3333, 0.5, 0.3798], ["Ga", 0.5, 0.8333, 0.3798], ["Ga", 0.5, 0.3333, 0.3798], ["Ga", 0.6667, 0.6667, 0.3798], ["Ga", 0.8333, 1.0, 0.3798], ["Ga", 0.6667, 0.1667, 0.3798], ["Ga", 0.8333, 0.5, 0.3798], ["Ga", 0.0, 0.8333, 0.3798], ["Ga", 1.0, 0.3333, 0.3798], ["N", 0.0, 0.5, 0.3678], ["N", 0.1667, 0.8333, 0.3678], ["N", 0.0, 0.0, 0.3678], ["N", 0.1667, 0.3333, 0.3678], ["N", 0.3333, 0.6667, 0.3678], ["N", 0.3333, 0.1667, 0.3678], ["N", 0.5, 0.5, 0.3678], ["N", 0.6667, 0.8333, 0.3678], ["N", 0.5, 0.0, 0.3678], ["N", 0.6667, 0.3333, 0.3678], ["N", 0.8333, 0.6667, 0.3678], ["N", 0.8333, 0.1667, 0.3678], ["Ga", 0.0, 0.5, 0.3311], ["Ga", 0.1667, 0.8333, 0.3311], ["Ga", 0.0, 0.0, 0.3311], ["Ga", 0.1667, 0.3333, 0.3311], ["Ga", 0.3333, 0.6667, 0.3311], ["Ga", 0.3333, 0.1667, 0.3311], ["Ga", 0.5, 0.5, 0.3311], ["Ga", 0.6667, 0.8333, 0.3311], ["Ga", 0.5, 0.0, 0.3311], ["Ga", 0.6667, 0.3333, 0.3311], ["Ga", 0.8333, 0.6667, 0.3311], ["Ga", 0.8333, 0.1667, 0.3311], ["N", 0.1667, 0.6667, 0.3192], ["N", 0.3333, 1.0, 0.3192], ["N", 0.1667, 0.1667, 0.3192], ["N", 0.3333, 0.5, 0.3192], ["N", 0.5, 0.8333, 0.3192], ["N", 0.5, 0.3333, 0.3192], ["N", 0.6667, 0.6667, 0.3192], ["N", 0.8333, 1.0, 0.3192], ["N", 0.6667, 0.1667, 0.3192], ["N", 0.8333, 0.5, 0.3192], ["N", 0.0, 0.8333, 0.3192], ["N", 1.0, 0.3333, 0.3192], ["H", 0.3333, 1.0, 0.3], ["H", 0.1667, 0.1667, 0.3], ["H", 0.3333, 0.5, 0.3], ["H", 0.5, 0.8333, 0.3], ["H", 0.6667, 0.6667, 0.3], ["H", 0.6667, 0.1667, 0.3], ["H", 0.8333, 0.5, 0.3], ["H", 0.0, 0.8333, 0.3], ["H", 1.0, 0.3333, 0.3], ["Ga", 0.006, 0.5007, 0.0099], ["Ga", 0.1486, 0.8203, 0.999], ["Ga", 0.9932, 0.0025, 0.996], ["Ga", 0.1707, 0.3311, 0.9981], ["Ga", 0.3345, 0.6751, 0.9978], ["Ga", 0.3331, 0.1622, 0.9975], ["Ga", 0.4993, 0.4985, 0.0096], ["Ga", 0.6664, 0.8307, 0.9979], ["Ga", 0.5046, 0.0047, 0.9971], ["Ga", 0.6733, 0.3543, 0.0019], ["Ga", 0.8184, 0.6467, 0.0007], ["Ga", 0.8319, 0.1796, 0.9973], ["N", 0.1713, 0.6692, 0.0135], ["N", 0.3265, 0.9908, 0.0097], ["N", 0.1662, 0.163, 0.0106], ["N", 0.333, 0.504, 0.0118], ["N", 0.5025, 0.8367, 0.0108], ["N", 0.496, 0.3292, 0.0134], ["N", 0.6661, 0.667, 0.0137], ["N", 0.8287, 0.0067, 0.0099], ["N", 0.6647, 0.1777, 0.011], ["N", 0.8421, 0.5021, 0.0159], ["N", 0.9842, 0.8279, 0.0104], ["N", 0.0054, 0.3323, 0.0124], ["Ga", 0.1707, 0.6707, 0.0499], ["Ga", 0.3332, 0.9987, 0.0471], ["Ga", 0.1665, 0.1651, 0.0474], ["Ga", 0.3297, 0.5007, 0.049], ["Ga", 0.5011, 0.8345, 0.0475], ["Ga", 0.4985, 0.3292, 0.05], ["Ga", 0.6694, 0.6703, 0.05], ["Ga", 0.8333, 0.001, 0.047], ["Ga", 0.6663, 0.1668, 0.0478], ["Ga", 0.8325, 0.5004, 0.0514], ["Ga", 0.9982, 0.8339, 0.0475], ["Ga", 1.0, 0.329, 0.0494], ["N", 0.0, 0.5, 0.0607], ["N", 0.1667, 0.8333, 0.0607], ["N", 0.0, 0.0, 0.0607], ["N", 0.1667, 0.3333, 0.0607], ["N", 0.3333, 0.6667, 0.0607], ["N", 0.3333, 0.1667, 0.0607], ["N", 0.5, 0.5, 0.0607], ["N", 0.6667, 0.8333, 0.0607], ["N", 0.5, 0.0, 0.0607], ["N", 0.6667, 0.3333, 0.0607], ["N", 0.8333, 0.6667, 0.0607], ["N", 0.8333, 0.1667, 0.0607], ["Ga", 0.0, 0.5, 0.0974], ["Ga", 0.1667, 0.8333, 0.0974], ["Ga", 0.0, 0.0, 0.0974], ["Ga", 0.1667, 0.3333, 0.0974], ["Ga", 0.3333, 0.6667, 0.0974], ["Ga", 0.3333, 0.1667, 0.0974], ["Ga", 0.5, 0.5, 0.0974], ["Ga", 0.6667, 0.8333, 0.0974], ["Ga", 0.5, 0.0, 0.0974], ["Ga", 0.6667, 0.3333, 0.0974], ["Ga", 0.8333, 0.6667, 0.0974], ["Ga", 0.8333, 0.1667, 0.0974], ["N", 0.1667, 0.6667, 0.1093], ["N", 0.3333, 1.0, 0.1093], ["N", 0.1667, 0.1667, 0.1093], ["N", 0.3333, 0.5, 0.1093], ["N", 0.5, 0.8333, 0.1093], ["N", 0.5, 0.3333, 0.1093], ["N", 0.6667, 0.6667, 0.1093], ["N", 0.8333, 1.0, 0.1093], ["N", 0.6667, 0.1667, 0.1093], ["N", 0.8333, 0.5, 0.1093], ["N", 0.0, 0.8333, 0.1093], ["N", 1.0, 0.3333, 0.1093], ["Ga", 0.1667, 0.6667, 0.146], ["Ga", 0.3333, 1.0, 0.146], ["Ga", 0.1667, 0.1667, 0.146], ["Ga", 0.3333, 0.5, 0.146], ["Ga", 0.5, 0.8333, 0.146], ["Ga", 0.5, 0.3333, 0.146], ["Ga", 0.6667, 0.6667, 0.146], ["Ga", 0.8333, 1.0, 0.146], ["Ga", 0.6667, 0.1667, 0.146], ["Ga", 0.8333, 0.5, 0.146], ["Ga", 0.0, 0.8333, 0.146], ["Ga", 1.0, 0.3333, 0.146], ["N", 0.0, 0.5, 0.158], ["N", 0.1667, 0.8333, 0.158], ["N", 0.0, 0.0, 0.158], ["N", 0.1667, 0.3333, 0.158], ["N", 0.3333, 0.6667, 0.158], ["N", 0.3333, 0.1667, 0.158], ["N", 0.5, 0.5, 0.158], ["N", 0.6667, 0.8333, 0.158], ["N", 0.5, 0.0, 0.158], ["N", 0.6667, 0.3333, 0.158], ["N", 0.8333, 0.6667, 0.158], ["N", 0.8333, 0.1667, 0.158], ["Ga", 0.0, 0.5, 0.1947], ["Ga", 0.1667, 0.8333, 0.1947], ["Ga", 0.0, 0.0, 0.1947], ["Ga", 0.1667, 0.3333, 0.1947], ["Ga", 0.3333, 0.6667, 0.1947], ["Ga", 0.3333, 0.1667, 0.1947], ["Ga", 0.5, 0.5, 0.1947], ["Ga", 0.6667, 0.8333, 0.1947], ["Ga", 0.5, 0.0, 0.1947], ["Ga", 0.6667, 0.3333, 0.1947], ["Ga", 0.8333, 0.6667, 0.1947], ["Ga", 0.8333, 0.1667, 0.1947], ["N", 0.1667, 0.6667, 0.2067], ["N", 0.3333, 1.0, 0.2067], ["N", 0.1667, 0.1667, 0.2067], ["N", 0.3333, 0.5, 0.2067], ["N", 0.5, 0.8333, 0.2067], ["N", 0.5, 0.3333, 0.2067], ["N", 0.6667, 0.6667, 0.2067], ["N", 0.8333, 1.0, 0.2067], ["N", 0.6667, 0.1667, 0.2067], ["N", 0.8333, 0.5, 0.2067], ["N", 0.0, 0.8333, 0.2067], ["N", 1.0, 0.3333, 0.2067], ["H", 0.3333, 1.0, 0.2258], ["H", 0.1667, 0.1667, 0.2258], ["H", 0.3333, 0.5, 0.2258], ["H", 0.5, 0.8333, 0.2258], ["H", 0.6667, 0.6667, 0.2258], ["H", 0.6667, 0.1667, 0.2258], ["H", 0.8333, 0.5, 0.2258], ["H", 0.0, 0.8333, 0.2258], ["H", 1.0, 0.3333, 0.2258], ["Ba", 0.3087, 0.0065, 0.6347], ["Ba", 0.5326, 0.3014, 0.7619], ["Ba", 0.1631, 0.3249, 0.7776], ["O", 0.6682, 0.7864, 0.9649], ["Ba", 0.3228, 0.8079, 0.8173], ["O", 0.9814, 0.4811, 0.5632], ["O", 0.642, 0.5192, 0.7357], ["O", 0.7965, 0.7329, 0.8], ["O", 0.64, 0.8718, 0.7311], ["Ba", 0.2033, 0.1746, 0.9328], ["O", 0.7751, 0.1438, 0.8452], ["O", 0.4057, 0.6564, 0.8467], ["O", 0.5543, 0.4709, 0.5575], ["O", 0.8096, 0.4486, 0.6494], ["Ba", 0.5585, 0.107, 0.8759], ["Ba", 0.6823, 0.8849, 0.8504], ["O", 0.1955, 0.357, 0.832], ["Ba", 0.0502, 0.6439, 0.6386], ["O", 0.3284, 0.9568, 0.852], ["O", 0.5468, 0.2081, 0.6086], ["O", 0.3011, 0.6572, 0.6905], ["Ba", 0.5507, 0.3991, 0.6448], ["O", 0.848, 0.3404, 0.905], ["Ba", 0.7863, 0.2074, 0.6478], ["Ba", 0.5423, 0.0223, 0.7066], ["O", 0.3748, 0.5627, 0.7953], ["O", 0.0898, 0.7493, 0.9674], ["O", 0.4897, 0.4392, 0.8367], ["O", 0.2961, 0.3671, 0.667], ["Ba", 0.2596, 0.145, 0.6954], ["O", 0.3205, 0.7794, 0.6198], ["Ba", 0.7523, 0.5072, 0.8243], ["Ti", 0.0085, 0.8232, 0.5743], ["O", 0.0705, 0.3637, 0.6321], ["O", 0.4599, 0.5072, 0.6107], ["Ba", 0.5315, 0.4593, 0.8863], ["Ba", 0.8782, 0.8712, 0.6474], ["O", 0.4996, 0.1678, 0.5464], ["O", 0.577, 0.9092, 0.8953], ["O", 0.0838, 0.6272, 0.9061], ["O", 0.5359, 0.0175, 0.9632], ["Ba", 0.8915, 0.0191, 0.7158], ["Ba", 0.9522, 0.1432, 0.5893], ["O", 0.7423, 0.3641, 0.79], ["Ba", 0.1662, 0.784, 0.7053], ["O", 0.374, 0.1806, 0.9642], ["Ba", 0.7353, 0.0029, 0.94], ["Ba", 0.9075, 0.7689, 0.9416], ["Ti", 0.9065, 0.5157, 0.8935], ["O", 0.6524, 0.68, 0.6677], ["O", 0.107, 0.8885, 0.8024], ["Ba", 0.7703, 0.1497, 0.7988], ["Ba", 0.209, 0.5563, 0.5871], ["O", 0.1794, 0.3319, 0.5624], ["Ba", 0.1736, 0.0236, 0.7593], ["Ba", 0.4482, 0.5452, 0.952], ["O", 0.0022, 0.978, 0.5616], ["Ba", 0.3414, 0.6867, 0.8909], ["O", 0.3874, 0.0832, 0.7317], ["Ba", 0.7539, 0.427, 0.6969], ["Ba", 0.7359, 0.3979, 0.5801], ["O", 0.7139, 0.4975, 0.9753], ["Ba", 0.5358, 0.9798, 0.5896], ["Ba", 0.416, 0.6526, 0.6477], ["O", 0.9873, 0.0077, 0.962], ["O", 0.1331, 0.2384, 0.7327], ["Ba", 0.9896, 0.3121, 0.8629], ["O", 0.1135, 0.9332, 0.9142], ["O", 0.1785, 0.1634, 0.6236], ["O", 0.1925, 0.3556, 0.9646], ["O", 0.9958, 0.8657, 0.7287], ["O", 0.8438, 0.2397, 0.9649], ["Ba", 0.0597, 0.4702, 0.948], ["O", 0.1679, 0.8387, 0.5609], ["O", 0.7328, 0.9627, 0.6145], ["Ba", 0.6073, 0.7626, 0.7748], ["O", 0.7622, 0.1261, 0.5596], ["O", 0.9812, 0.5484, 0.719], ["O", 0.7877, 0.2119, 0.6953], ["O", 0.3169, 0.67, 0.9637], ["Ba", 0.3559, 0.2802, 0.5849], ["Ba", 0.0936, 0.4041, 0.702], ["O", 0.8459, 0.678, 0.5612], ["O", 0.9908, 0.8011, 0.6072], ["Ti", 0.9504, 0.8995, 0.809], ["O", 0.4788, 0.2387, 0.9044], ["O", 0.4624, 0.1575, 0.6721], ["O", 0.3191, 0.2368, 0.7883], ["O", 0.105, 0.8532, 0.6651], ["O", 0.9295, 0.5158, 0.8593], ["O", 0.9564, 0.0435, 0.7908], ["Ti", 0.3716, 0.5055, 0.8274], ["Ba", 0.6246, 0.2751, 0.9431], ["O", 0.0098, 0.134, 0.6681], ["Ba", 0.2996, 0.8899, 0.9412], ["Ba", 0.8798, 0.6395, 0.7539], ["Ba", 0.5316, 0.6364, 0.7084], ["O", 0.3549, 0.4916, 0.9094], ["O", 0.9482, 0.9314, 0.8426], ["Ti", 0.144, 0.2627, 0.6468], ["Ba", 0.2708, 0.1549, 0.8308], ["Ba", 0.0828, 0.8407, 0.8731], ["Ba", 0.6198, 0.6943, 0.5837], ["O", 0.5709, 0.9163, 0.8054], ["O", 0.7943, 0.5873, 0.9013], ["O", 0.4195, 0.7107, 0.5598]]}, "structure_after_r2scan": {"lattice_angstrom": [[9.567, 5.524, 0.0], [-9.567, 5.524, 0.0], [0.0, 0.0, 53.357]], "sites_fractional": [["Ga", 0.9987, 0.4928, 0.5297], ["Ga", 0.1661, 0.8259, 0.5263], ["Ga", 0.0044, 0.9962, 0.5268], ["Ga", 0.1696, 0.3326, 0.5286], ["Ga", 0.3478, 0.6734, 0.5282], ["Ga", 0.3479, 0.1626, 0.5234], ["Ga", 0.5009, 0.4944, 0.5269], ["Ga", 0.667, 0.8381, 0.52], ["Ga", 0.5039, 0.0208, 0.5241], ["Ga", 0.648, 0.3193, 0.5215], ["Ga", 0.83, 0.6613, 0.5263], ["Ga", 0.8281, 0.1671, 0.5279], ["N", 0.1696, 0.6601, 0.5159], ["N", 0.3262, 0.9886, 0.5121], ["N", 0.1735, 0.1636, 0.5157], ["N", 0.3372, 0.5015, 0.515], ["N", 0.5038, 0.847, 0.5137], ["N", 0.4949, 0.3346, 0.5102], ["N", 0.6662, 0.6688, 0.5142], ["N", 0.8394, 0.003, 0.5147], ["N", 0.6729, 0.1691, 0.5109], ["N", 0.8265, 0.4917, 0.5154], ["N", 0.9987, 0.8274, 0.5139], ["N", 0.0003, 0.3286, 0.5152], ["Ga", 0.1669, 0.665, 0.4786], ["Ga", 0.3316, 0.9979, 0.4762], ["Ga", 0.1679, 0.1673, 0.4782], ["Ga", 0.3333, 0.4996, 0.4784], ["Ga", 0.498, 0.8346, 0.4768], ["Ga", 0.4991, 0.334, 0.4752], ["Ga", 0.6665, 0.6649, 0.477], ["Ga", 0.8362, 0.003, 0.4773], ["Ga", 0.6682, 0.1665, 0.4756], ["Ga", 0.834, 0.4991, 0.478], ["Ga", 0.0004, 0.8329, 0.4776], ["Ga", 0.0003, 0.3332, 0.4786], ["N", 0.0, 0.5, 0.4652], ["N", 0.1667, 0.8333, 0.4652], ["N", 0.0, 0.0, 0.4652], ["N", 0.1667, 0.3333, 0.4652], ["N", 0.3333, 0.6667, 0.4652], ["N", 0.3333, 0.1667, 0.4652], ["N", 0.5, 0.5, 0.4652], ["N", 0.6667, 0.8333, 0.4652], ["N", 0.5, 0.0, 0.4652], ["N", 0.6667, 0.3333, 0.4652], ["N", 0.8333, 0.6667, 0.4652], ["N", 0.8333, 0.1667, 0.4652], ["Ga", 0.0, 0.5, 0.4285], ["Ga", 0.1667, 0.8333, 0.4285], ["Ga", 0.0, 0.0, 0.4285], ["Ga", 0.1667, 0.3333, 0.4285], ["Ga", 0.3333, 0.6667, 0.4285], ["Ga", 0.3333, 0.1667, 0.4285], ["Ga", 0.5, 0.5, 0.4285], ["Ga", 0.6667, 0.8333, 0.4285], ["Ga", 0.5, 0.0, 0.4285], ["Ga", 0.6667, 0.3333, 0.4285], ["Ga", 0.8333, 0.6667, 0.4285], ["Ga", 0.8333, 0.1667, 0.4285], ["N", 0.1667, 0.6667, 0.4165], ["N", 0.3333, 1.0, 0.4165], ["N", 0.1667, 0.1667, 0.4165], ["N", 0.3333, 0.5, 0.4165], ["N", 0.5, 0.8333, 0.4165], ["N", 0.5, 0.3333, 0.4165], ["N", 0.6667, 0.6667, 0.4165], ["N", 0.8333, 1.0, 0.4165], ["N", 0.6667, 0.1667, 0.4165], ["N", 0.8333, 0.5, 0.4165], ["N", 0.0, 0.8333, 0.4165], ["N", 1.0, 0.3333, 0.4165], ["Ga", 0.1667, 0.6667, 0.3798], ["Ga", 0.3333, 1.0, 0.3798], ["Ga", 0.1667, 0.1667, 0.3798], ["Ga", 0.3333, 0.5, 0.3798], ["Ga", 0.5, 0.8333, 0.3798], ["Ga", 0.5, 0.3333, 0.3798], ["Ga", 0.6667, 0.6667, 0.3798], ["Ga", 0.8333, 1.0, 0.3798], ["Ga", 0.6667, 0.1667, 0.3798], ["Ga", 0.8333, 0.5, 0.3798], ["Ga", 0.0, 0.8333, 0.3798], ["Ga", 1.0, 0.3333, 0.3798], ["N", 0.0, 0.5, 0.3678], ["N", 0.1667, 0.8333, 0.3678], ["N", 0.0, 0.0, 0.3678], ["N", 0.1667, 0.3333, 0.3678], ["N", 0.3333, 0.6667, 0.3678], ["N", 0.3333, 0.1667, 0.3678], ["N", 0.5, 0.5, 0.3678], ["N", 0.6667, 0.8333, 0.3678], ["N", 0.5, 0.0, 0.3678], ["N", 0.6667, 0.3333, 0.3678], ["N", 0.8333, 0.6667, 0.3678], ["N", 0.8333, 0.1667, 0.3678], ["Ga", 0.0, 0.5, 0.3311], ["Ga", 0.1667, 0.8333, 0.3311], ["Ga", 0.0, 0.0, 0.3311], ["Ga", 0.1667, 0.3333, 0.3311], ["Ga", 0.3333, 0.6667, 0.3311], ["Ga", 0.3333, 0.1667, 0.3311], ["Ga", 0.5, 0.5, 0.3311], ["Ga", 0.6667, 0.8333, 0.3311], ["Ga", 0.5, 0.0, 0.3311], ["Ga", 0.6667, 0.3333, 0.3311], ["Ga", 0.8333, 0.6667, 0.3311], ["Ga", 0.8333, 0.1667, 0.3311], ["N", 0.1667, 0.6667, 0.3192], ["N", 0.3333, 1.0, 0.3192], ["N", 0.1667, 0.1667, 0.3192], ["N", 0.3333, 0.5, 0.3192], ["N", 0.5, 0.8333, 0.3192], ["N", 0.5, 0.3333, 0.3192], ["N", 0.6667, 0.6667, 0.3192], ["N", 0.8333, 1.0, 0.3192], ["N", 0.6667, 0.1667, 0.3192], ["N", 0.8333, 0.5, 0.3192], ["N", 0.0, 0.8333, 0.3192], ["N", 1.0, 0.3333, 0.3192], ["H", 0.3333, 1.0, 0.3], ["H", 0.1667, 0.1667, 0.3], ["H", 0.3333, 0.5, 0.3], ["H", 0.5, 0.8333, 0.3], ["H", 0.6667, 0.6667, 0.3], ["H", 0.6667, 0.1667, 0.3], ["H", 0.8333, 0.5, 0.3], ["H", 0.0, 0.8333, 0.3], ["H", 1.0, 0.3333, 0.3], ["Ga", 0.0058, 0.5016, 0.0093], ["Ga", 0.1495, 0.8221, 0.999], ["Ga", 0.9944, 0.0045, 0.9962], ["Ga", 0.1717, 0.3328, 0.9982], ["Ga", 0.3353, 0.6771, 0.9978], ["Ga", 0.3323, 0.1627, 0.9974], ["Ga", 0.5015, 0.4999, 0.0085], ["Ga", 0.6675, 0.8327, 0.9979], ["Ga", 0.5046, 0.0061, 0.9972], ["Ga", 0.6735, 0.3542, 0.0018], ["Ga", 0.8193, 0.6484, 0.0005], ["Ga", 0.833, 0.1816, 0.9974], ["N", 0.1711, 0.6701, 0.0133], ["N", 0.3269, 0.9921, 0.0099], ["N", 0.167, 0.1649, 0.0108], ["N", 0.3352, 0.5061, 0.0117], ["N", 0.5034, 0.8384, 0.011], ["N", 0.4962, 0.3299, 0.0132], ["N", 0.6672, 0.6688, 0.0136], ["N", 0.8295, 0.0084, 0.01], ["N", 0.6653, 0.1785, 0.0112], ["N", 0.8422, 0.503, 0.0158], ["N", 0.985, 0.8292, 0.0105], ["N", 0.0064, 0.334, 0.0124], ["Ga", 0.1705, 0.6705, 0.0497], ["Ga", 0.3331, 0.9989, 0.047], ["Ga", 0.1665, 0.1653, 0.0473], ["Ga", 0.3305, 0.501, 0.0487], ["Ga", 0.5012, 0.8348, 0.0474], ["Ga", 0.4984, 0.3296, 0.0497], ["Ga", 0.6691, 0.6702, 0.0498], ["Ga", 0.8332, 0.0012, 0.0469], ["Ga", 0.6662, 0.1669, 0.0477], ["Ga", 0.8327, 0.5005, 0.0512], ["Ga", 0.998, 0.834, 0.0474], ["Ga", 0.0002, 0.3295, 0.0492], ["N", 0.0, 0.5, 0.0607], ["N", 0.1667, 0.8333, 0.0607], ["N", 0.0, 0.0, 0.0607], ["N", 0.1667, 0.3333, 0.0607], ["N", 0.3333, 0.6667, 0.0607], ["N", 0.3333, 0.1667, 0.0607], ["N", 0.5, 0.5, 0.0607], ["N", 0.6667, 0.8333, 0.0607], ["N", 0.5, 0.0, 0.0607], ["N", 0.6667, 0.3333, 0.0607], ["N", 0.8333, 0.6667, 0.0607], ["N", 0.8333, 0.1667, 0.0607], ["Ga", 0.0, 0.5, 0.0974], ["Ga", 0.1667, 0.8333, 0.0974], ["Ga", 0.0, 0.0, 0.0974], ["Ga", 0.1667, 0.3333, 0.0974], ["Ga", 0.3333, 0.6667, 0.0974], ["Ga", 0.3333, 0.1667, 0.0974], ["Ga", 0.5, 0.5, 0.0974], ["Ga", 0.6667, 0.8333, 0.0974], ["Ga", 0.5, 0.0, 0.0974], ["Ga", 0.6667, 0.3333, 0.0974], ["Ga", 0.8333, 0.6667, 0.0974], ["Ga", 0.8333, 0.1667, 0.0974], ["N", 0.1667, 0.6667, 0.1093], ["N", 0.3333, 1.0, 0.1093], ["N", 0.1667, 0.1667, 0.1093], ["N", 0.3333, 0.5, 0.1093], ["N", 0.5, 0.8333, 0.1093], ["N", 0.5, 0.3333, 0.1093], ["N", 0.6667, 0.6667, 0.1093], ["N", 0.8333, 1.0, 0.1093], ["N", 0.6667, 0.1667, 0.1093], ["N", 0.8333, 0.5, 0.1093], ["N", 0.0, 0.8333, 0.1093], ["N", 1.0, 0.3333, 0.1093], ["Ga", 0.1667, 0.6667, 0.146], ["Ga", 0.3333, 1.0, 0.146], ["Ga", 0.1667, 0.1667, 0.146], ["Ga", 0.3333, 0.5, 0.146], ["Ga", 0.5, 0.8333, 0.146], ["Ga", 0.5, 0.3333, 0.146], ["Ga", 0.6667, 0.6667, 0.146], ["Ga", 0.8333, 1.0, 0.146], ["Ga", 0.6667, 0.1667, 0.146], ["Ga", 0.8333, 0.5, 0.146], ["Ga", 0.0, 0.8333, 0.146], ["Ga", 1.0, 0.3333, 0.146], ["N", 0.0, 0.5, 0.158], ["N", 0.1667, 0.8333, 0.158], ["N", 0.0, 0.0, 0.158], ["N", 0.1667, 0.3333, 0.158], ["N", 0.3333, 0.6667, 0.158], ["N", 0.3333, 0.1667, 0.158], ["N", 0.5, 0.5, 0.158], ["N", 0.6667, 0.8333, 0.158], ["N", 0.5, 0.0, 0.158], ["N", 0.6667, 0.3333, 0.158], ["N", 0.8333, 0.6667, 0.158], ["N", 0.8333, 0.1667, 0.158], ["Ga", 0.0, 0.5, 0.1947], ["Ga", 0.1667, 0.8333, 0.1947], ["Ga", 0.0, 0.0, 0.1947], ["Ga", 0.1667, 0.3333, 0.1947], ["Ga", 0.3333, 0.6667, 0.1947], ["Ga", 0.3333, 0.1667, 0.1947], ["Ga", 0.5, 0.5, 0.1947], ["Ga", 0.6667, 0.8333, 0.1947], ["Ga", 0.5, 0.0, 0.1947], ["Ga", 0.6667, 0.3333, 0.1947], ["Ga", 0.8333, 0.6667, 0.1947], ["Ga", 0.8333, 0.1667, 0.1947], ["N", 0.1667, 0.6667, 0.2067], ["N", 0.3333, 1.0, 0.2067], ["N", 0.1667, 0.1667, 0.2067], ["N", 0.3333, 0.5, 0.2067], ["N", 0.5, 0.8333, 0.2067], ["N", 0.5, 0.3333, 0.2067], ["N", 0.6667, 0.6667, 0.2067], ["N", 0.8333, 1.0, 0.2067], ["N", 0.6667, 0.1667, 0.2067], ["N", 0.8333, 0.5, 0.2067], ["N", 0.0, 0.8333, 0.2067], ["N", 1.0, 0.3333, 0.2067], ["H", 0.3333, 1.0, 0.2258], ["H", 0.1667, 0.1667, 0.2258], ["H", 0.3333, 0.5, 0.2258], ["H", 0.5, 0.8333, 0.2258], ["H", 0.6667, 0.6667, 0.2258], ["H", 0.6667, 0.1667, 0.2258], ["H", 0.8333, 0.5, 0.2258], ["H", 0.0, 0.8333, 0.2258], ["H", 1.0, 0.3333, 0.2258], ["Ba", 0.2951, 0.9941, 0.6357], ["Ba", 0.5163, 0.2596, 0.7611], ["Ba", 0.1621, 0.3191, 0.7777], ["O", 0.6682, 0.7908, 0.9649], ["Ba", 0.3195, 0.8107, 0.8172], ["O", 0.9838, 0.48, 0.5634], ["O", 0.6187, 0.4688, 0.733], ["O", 0.799, 0.7253, 0.7962], ["O", 0.6259, 0.8507, 0.7327], ["Ba", 0.2014, 0.182, 0.9321], ["O", 0.7737, 0.1475, 0.8481], ["O", 0.3858, 0.6521, 0.8484], ["O", 0.5484, 0.4648, 0.5578], ["O", 0.8003, 0.4256, 0.651], ["Ba", 0.5545, 0.1138, 0.8768], ["Ba", 0.6674, 0.8845, 0.852], ["O", 0.1861, 0.3512, 0.8324], ["Ba", 0.0298, 0.6268, 0.6375], ["O", 0.3291, 0.9556, 0.8532], ["O", 0.5359, 0.1982, 0.6088], ["O", 0.3077, 0.657, 0.694], ["Ba", 0.5454, 0.3843, 0.6454], ["O", 0.8509, 0.3427, 0.9066], ["Ba", 0.7769, 0.1805, 0.649], ["Ba", 0.5003, 0.961, 0.7067], ["O", 0.3613, 0.5634, 0.7967], ["O", 0.0911, 0.7548, 0.9673], ["O", 0.4817, 0.4439, 0.8372], ["O", 0.2866, 0.3606, 0.6674], ["Ba", 0.2509, 0.1356, 0.697], ["O", 0.315, 0.7711, 0.6202], ["Ba", 0.7414, 0.5085, 0.8243], ["Ti", 0.0031, 0.819, 0.5741], ["O", 0.0679, 0.3567, 0.6305], ["O", 0.4519, 0.4981, 0.611], ["Ba", 0.5164, 0.461, 0.8866], ["Ba", 0.8718, 0.8665, 0.6476], ["O", 0.4979, 0.1662, 0.5467], ["O", 0.5632, 0.9121, 0.8978], ["O", 0.0684, 0.636, 0.9076], ["O", 0.5333, 0.0219, 0.9634], ["Ba", 0.8722, 0.0117, 0.7156], ["Ba", 0.9491, 0.1411, 0.5898], ["O", 0.7327, 0.3582, 0.7907], ["Ba", 0.1302, 0.7619, 0.7057], ["O", 0.3673, 0.1769, 0.964], ["Ba", 0.7296, 0.0085, 0.9401], ["Ba", 0.9065, 0.7748, 0.9413], ["Ti", 0.8923, 0.5148, 0.8957], ["O", 0.6423, 0.6793, 0.6666], ["O", 0.1054, 0.892, 0.8078], ["Ba", 0.7735, 0.1526, 0.8014], ["Ba", 0.2096, 0.5492, 0.5881], ["O", 0.1753, 0.3257, 0.5623], ["Ba", 0.1418, 0.9995, 0.7602], ["Ba", 0.4478, 0.5529, 0.9512], ["O", 0.9953, 0.9735, 0.5616], ["Ba", 0.3276, 0.6926, 0.8921], ["O", 0.3478, 0.0342, 0.7322], ["Ba", 0.728, 0.3704, 0.6982], ["Ba", 0.7272, 0.3682, 0.5794], ["O", 0.7099, 0.4989, 0.9756], ["Ba", 0.5234, 0.9642, 0.5909], ["Ba", 0.4047, 0.6384, 0.6489], ["O", 0.99, 0.0128, 0.9625], ["O", 0.1224, 0.2229, 0.7332], ["Ba", 0.9899, 0.3236, 0.8643], ["O", 0.1026, 0.9401, 0.9127], ["O", 0.1709, 0.1538, 0.6239], ["O", 0.195, 0.3597, 0.9649], ["O", 0.9701, 0.8402, 0.729], ["O", 0.8431, 0.2462, 0.9656], ["Ba", 0.0627, 0.4742, 0.9474], ["O", 0.1653, 0.8378, 0.561], ["O", 0.7284, 0.9642, 0.6146], ["Ba", 0.5983, 0.7592, 0.7764], ["O", 0.762, 0.1364, 0.5599], ["O", 0.9626, 0.5169, 0.7194], ["O", 0.7515, 0.1518, 0.6965], ["O", 0.3182, 0.6747, 0.9638], ["Ba", 0.3515, 0.2732, 0.5856], ["Ba", 0.1025, 0.4023, 0.7027], ["O", 0.8429, 0.6726, 0.5609], ["O", 0.9793, 0.7955, 0.6069], ["Ti", 0.9377, 0.8864, 0.8108], ["O", 0.4666, 0.242, 0.9053], ["O", 0.4508, 0.1502, 0.6725], ["O", 0.3132, 0.2231, 0.7872], ["O", 0.0876, 0.8363, 0.664], ["O", 0.9111, 0.5187, 0.8615], ["O", 0.9545, 0.0418, 0.7952], ["Ti", 0.3586, 0.5051, 0.8285], ["Ba", 0.6244, 0.2853, 0.9426], ["O", 0.9996, 0.1321, 0.6675], ["Ba", 0.2984, 0.9064, 0.9408], ["Ba", 0.8515, 0.6048, 0.7532], ["Ba", 0.5331, 0.6188, 0.7086], ["O", 0.3327, 0.4885, 0.9096], ["O", 0.9011, 0.8819, 0.8443], ["Ti", 0.1379, 0.2565, 0.6466], ["Ba", 0.2689, 0.1541, 0.8301], ["Ba", 0.077, 0.8374, 0.8719], ["Ba", 0.6195, 0.684, 0.585], ["O", 0.5717, 0.9175, 0.8075], ["O", 0.767, 0.5645, 0.9066], ["O", 0.4212, 0.7087, 0.56]]}, "definitions": "The barrier for holes is the channel's valence edge less the insulator's, and that for electrons is the insulator's conduction edge less the channel's. By our own rule, the glass's valence edge passes over one filled level for every 20 anions, which in oxides usually puts it 0.2 to 0.7 eV under the highest, and with nitrogen can put it further. Its conduction edge passes over up to as many empty levels that are spread over fewer than ten atoms.", "run_times": ["r²SCAN and HSE06 on the channel's crystal (4 atoms): 11 s on 16 vCPUs (Intel Xeon).", "melt, quench and vibrations of the glass with PET-MAD, 6 runs (90 atoms): 730 to 1,107 s each on 4 vCPUs (AMD EPYC, Intel Xeon).", "r²SCAN relaxation of the glass in the DFT code, 6 runs (90 atoms): 217 to 2,051 s each on 16 vCPUs (Intel Xeon).", "levels of the glass in the DFT code, once with HSE06 and twice with dielectric-dependent PBE0, 6 runs (90 atoms): 488 to 1,690 s each on 16 vCPUs (Intel Xeon).", "melt and quench of the insulator on the channel with PET-MAD, 10 runs (274 atoms): 467 to 1,248 s each on 16 vCPUs (AMD EPYC, Intel Xeon).", "r²SCAN relaxation of the stack in the DFT code, 10 runs (364 atoms): 700 to 2,162 s each on 16 vCPUs (Intel Xeon)."]}